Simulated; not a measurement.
{"formula": "Sr3GeS4", "space_group": "Pmn2_1", "property": "Seebeck coefficient against doping and temperature", "of": {"carriers": "electrons"}, "method": {"name": "Boltzmann equation at a constant relaxation time, on r²SCAN's bands with spin–orbit coupling and without rVV10", "program": "The DFT code and BoltzTraP2 26.3.1", "known_error": "In our only tests with gaps over 1 eV in r²SCAN, on three oxides and TiCoSb, whose gaps reach 2.2 eV, it fell short of all 14 measured coefficients, typically by a third. Our checks add no k-points between the lines that a note describes, so a value can occasionally be off by several times what they show, above all where many bands cross near an edge, as in a supercell."}, "notes": ["Each mass is that of one parabolic band with as many electrons and the same conductivity or Seebeck coefficient.", "While one sign of carrier conducts, the coefficient depends on how the relaxation time changes with energy, and not on its length. The second set of values has scattering in proportion to the density of states, which in doped crystals missed measurements by more, nearly always falling short, and sometimes had the wrong sign.", "Doping only moves the Fermi level in the static crystal's bands, which is crude at 10²¹ per cm³. Phonon drag and polarons are left out, and whether the crystal can be so doped or so heated isn't calculated.", "The remaining notes are on the crystal's structure and ground state.", "The gap in r²SCAN+rVV10 is typically 20 to 30% too narrow, by our tests."], "caution": "Some of these results are doubtful; see the notes after them.", "structure": {"cell": {"a": 11.847, "b": 5.963, "c": 5.966}, "sites": [["Sr", "2a", 0, 0.2444, 0], ["Sr", "4b", 0.2499, 0.249, 0.4967], ["Ge", "2a", 0, 0.7767, 0.4672], ["S", "2a", 0, 0.1764, 0.4975], ["S", "2a", 0, 0.7471, 0.068], ["S", "4b", 0.2487, 0.7496, 0.4949]], "relaxed_in": "r²SCAN+rVV10", "starting_structure": "a calculated one from the Alexandria database"}, "values": {"net_doping_per_cm3": [1e+18, 1e+19, 1e+20, 1e+21], "seebeck_coefficient_microvolt_per_K": {"300 K": [-499, -301, -112, -41], "600 K": [-572, -374, -183, -77], "900 K": [-632, -434, -243, -111]}, "seebeck_coefficient_with_scattering_by_density_of_states_microvolt_per_K": {"300 K": [-473, -279, -97, -11], "600 K": [-538, -340, -143, -16], "900 K": [-575, -377, -180, -31]}, "seebeck_coefficient_by_axis_microvolt_per_K": {"a": {"300 K": [null, null, null, -82], "600 K": [null, null, -446, -139], "900 K": [-848, -648, -438, -182]}, "b": {"300 K": [-499, -301, -112, -36], "600 K": [-570, -372, -180, -70], "900 K": [-625, -427, -236, -103]}, "c": {"300 K": [-499, -301, -111, -37], "600 K": [-570, -372, -180, -72], "900 K": [-626, -429, -237, -105]}}, "conductivity_over_relaxation_time_1e18_per_ohm_m_s": {"300 K": [0.069, 0.69, 6.6, 46], "600 K": [0.063, 0.63, 6.0, 45], "900 K": [0.057, 0.57, 5.5, 44]}, "conductivity_over_relaxation_time_by_axis_1e18_per_ohm_m_s": {"a": {"300 K": [null, null, null, 12], "600 K": [null, null, 0.21, 12], "900 K": [0.0044, 0.045, 0.53, 13]}, "b": {"300 K": [0.11, 1.0, 10, 64], "600 K": [0.096, 0.95, 9.1, 62], "900 K": [0.085, 0.84, 8.1, 60]}, "c": {"300 K": [0.1, 1.0, 9.7, 63], "600 K": [0.093, 0.92, 8.8, 62], "900 K": [0.082, 0.82, 7.9, 59]}}, "fermi_level_above_the_conduction_band_bottom_eV": {"300 K": [-0.09, -0.02, 0.06, 0.32], "600 K": [-0.23, -0.1, 0.04, 0.31], "900 K": [-0.39, -0.21, -0.01, 0.28]}, "conductivity_mass_in_electron_masses": {"300 K": [0.41, 0.41, 0.43, 0.61], "600 K": [0.45, 0.45, 0.47, 0.62], "900 K": [0.49, 0.5, 0.51, 0.64]}, "seebeck_mass_in_electron_masses": {"300 K": [1.0, 1.0, 0.89, 1.4], "600 K": [0.92, 0.92, 0.89, 1.3], "900 K": [0.97, 0.97, 0.99, 1.4]}, "highest_power_factor_over_relaxation_time_1e10_W_per_m_K2_s": {"300 K": 9.3, "600 K": 27, "900 K": 55}, "doping_at_that_power_factor_per_cm3": {"300 K": 5e+19, "600 K": 1e+21, "900 K": 1e+21}, "seebeck_coefficient_at_that_power_factor_microvolt_per_K": {"300 K": -166, "600 K": -77, "900 K": -111}, "with_a_coefficient_of_at_least_100_microvolt_per_K": {"highest_power_factor_over_relaxation_time_1e10_W_per_m_K2_s": {"600 K": 21}, "doping_at_that_power_factor_per_cm3": {"600 K": 4e+20}, "seebeck_coefficient_at_that_power_factor_microvolt_per_K": {"600 K": -101}}, "gap_of_these_bands_eV": 2.36}, "ground_state": {"method": "r²SCAN+rVV10", "program": "dft", "energy_above_hull_meV_per_atom": 56, "magnetic_order": "none"}, "notes_on_the_results": {"notes": ["The bands have a gap of 2.36 eV, against a gap of 2.37 eV without spin–orbit coupling.", "Within 0.3 eV of their bottom, the conduction bands have minima at the zone-boundary point k = (0.5, 0.5, 0.5) (one valley), at the zone-boundary point k = (0.5, 0.5, 0.5) (one valley, 0.02 eV higher), at Γ (one valley, 0.19 eV higher), at Γ (one valley, 0.23 eV higher) and further off at other points. Here k is in the reciprocal axes of the conventional cell. Valleys with a barrier of under 15 meV between them count as one. Where two bands cross, the interpolation can make the crossing look like a valley.", "The sums count the calculated bands' states within 1.2 eV of the band edges, with BoltzTraP2's limit on the Fermi function's argument (fd._FD_XMAX) set to 60. For the second set, our script finds the mean squared velocity at each energy in bins of 0.005 meV, on up to eight randomly shifted k-meshes.", "BoltzTraP2 interpolated the bands from 648 k-points that symmetry leaves distinct, and misses further points near the edges by about 1 meV. The crystal's lattice planes lie up to 11.8 Å apart, so each k-point near a band edge was put on a line of 16 across the zone, at right angles to those planes. As a check, the sums were repeated with lines of half as many, and with a Fourier series that is smoother from one line to the next, each time with other random shifts. That changes the given tables of Seebeck coefficients and conductivities by 5% or less, with a coefficient's size taken as at least 86 μV/K and at most 500. Any that it changes by over 5%, or doesn't give, is null, as is an axis's coefficient wherever its conductivity is. So is any mass or power factor that rests on one, or itself changes by over 10%, or whose best doping isn't settled.", "The values without an axis are for grains of all orientations side by side. It can conduct under 5% as well along a as it does at best, so the coefficient there is of little use.", "The highest power factor is sought among the dopings of 10¹⁷ to 10²¹ per cm³ that give the coefficient the carriers' own sign, and leave the Fermi level within 0.5 eV of the gap. At 600 and 900 K it is still rising at one of those limits. At 600 K its coefficient is under 100 μV/K in size, so the carriers' own conduction of heat would leave a poor thermoelectric."]}, "run_times": {"this_property": ["r²SCAN single point, 2 runs (16 atoms): 18 s (24 k-points) and 38 s (100 k-points) on 4 vCPUs (AMD EPYC).", "r²SCAN single point with band energies (16 atoms, 24 k-points, bands at 57 k-points): 19 s on 16 vCPUs (AMD EPYC).", "r²SCAN single point with band energies (16 atoms, 24 k-points, bands at 14 k-points): 25 s on 4 vCPUs (AMD EPYC).", "r²SCAN+SOC single point with band energies, 3 runs (16 atoms, 24 k-points): from 31 s (bands at 27 k-points) to 74 s (bands at 94 k-points) on 16 vCPUs (AMD EPYC), summing to 2.7 min.", "r²SCAN+SOC single point with band energies, 2 runs (16 atoms, 24 k-points, bands at 237 k-points): 7.0 to 8.1 min each on 16 vCPUs (Intel Xeon).", "BoltzTraP2, band interpolation and Boltzmann transport, 3 runs (16 atoms, 30 bands): from 22 s (349 irreducible k-points) to 24 s (648 irreducible k-points) on 4 vCPUs (AMD EPYC), summing to 69 s.", "BoltzTraP2, band interpolation and search for valleys (16 atoms, 30 bands, 180 irreducible k-points): 3 s on 4 vCPUs (AMD EPYC).", "Together these used 5.0 vCPU-hours."]}}